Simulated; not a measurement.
{"material": "amorphous Ge₈Se₅₂Te₄₀", "nominal_atomic_percent": {"Ge": 8.0, "Se": 52.0, "Te": 40.0}, "how_its_cells_were_made": "A learned potential (a NEP) cooled 6 melts of about 100 atoms (starting temperature 1200 K) at 0.7 K/ps, under 0.3 GPa, and another, PET-MAD, annealed them. VASP, in r²SCAN+rVV10 without spin, then relaxed each glass's atoms and volume at 0 K. The melts were cooled under a load, which was chosen to bring six trial glasses near their measured densities. So fast a quench leaves more disorder than a real glass has, and the composition may really crystallise or unmix.", "cell": "Number 2 of 6. One cell's values scatter about the glass's.", "atoms_in_the_cell": {"Ge": 8, "Se": 52, "Te": 40}, "structure": {"method": "A learned potential's quench, last relaxed in r²SCAN+rVV10 by our DFT code.", "cubic_cell_side_angstrom": 14.88, "positions_angstrom": {"Ge": [[3.25, 14.09, 6.08], [11.52, 14.43, 11.85], [8.14, 3.84, 0.83], [13.11, 11.37, 11.1], [11.15, 3.66, 2.84], [3.12, 1.15, 10.46], [6.32, 8.55, 7.13], [8.93, 5.0, 12.16]], "Se": [[4.31, 7.84, 8.19], [2.34, 2.16, 8.44], [6.64, 11.59, 3.67], [14.74, 9.97, 12.22], [3.74, 3.01, 11.79], [10.98, 10.43, 11.22], [7.25, 6.63, 12.4], [14.41, 6.02, 11.33], [6.99, 0.34, 10.94], [8.32, 7.93, 8.24], [11.42, 10.66, 0.22], [10.62, 13.41, 9.85], [1.52, 3.96, 4.9], [7.55, 9.42, 0.6], [6.85, 14.83, 0.57], [8.77, 3.03, 13.55], [11.69, 0.4, 6.59], [0.94, 11.46, 8.17], [6.96, 4.12, 5.32], [14.72, 5.35, 5.67], [3.49, 6.68, 13.69], [4.5, 8.78, 4.26], [1.86, 13.6, 14.1], [13.3, 4.6, 2.45], [11.09, 5.56, 13.04], [6.19, 2.39, 8.38], [12.35, 1.78, 11.76], [9.65, 14.63, 13.39], [6.55, 7.75, 4.9], [2.6, 0.7, 4.3], [7.83, 2.41, 6.67], [3.08, 11.85, 5.16], [13.24, 13.1, 12.79], [0.19, 7.91, 2.01], [5.59, 14.32, 6.35], [12.0, 12.87, 2.88], [0.45, 11.8, 2.31], [1.08, 14.88, 11.16], [1.32, 1.79, 1.53], [5.81, 10.88, 7.29], [10.93, 1.51, 1.84], [0.6, 1.62, 5.2], [1.98, 14.34, 8.01], [9.63, 5.3, 1.97], [14.71, 7.15, 14.68], [5.95, 4.45, 0.2], [10.73, 3.74, 5.18], [4.29, 7.64, 0.83], [7.97, 2.05, 2.43], [12.31, 6.07, 8.07], [10.24, 9.44, 3.55], [14.7, 9.42, 5.16]], "Te": [[4.76, 5.46, 2.24], [1.91, 9.77, 1.78], [5.13, 10.01, 12.38], [1.48, 8.68, 10.7], [0.5, 11.82, 4.96], [6.05, 14.09, 3.82], [13.35, 3.7, 0.08], [11.26, 8.44, 1.35], [14.36, 1.78, 10.13], [8.89, 11.52, 0.02], [11.72, 8.37, 9.32], [13.65, 14.61, 3.89], [4.9, 14.16, 9.88], [5.8, 12.84, 14.16], [12.71, 2.73, 6.46], [1.53, 5.25, 14.44], [9.3, 4.31, 9.74], [0.55, 8.9, 7.84], [14.82, 5.61, 8.41], [7.53, 11.6, 9.03], [3.74, 5.73, 6.92], [12.48, 7.5, 11.86], [9.8, 13.83, 3.7], [2.64, 7.01, 4.64], [5.73, 2.66, 3.57], [7.94, 13.11, 12.19], [3.33, 13.69, 1.3], [13.49, 12.4, 8.74], [1.26, 1.26, 13.93], [8.96, 7.63, 14.35], [3.08, 4.53, 9.74], [8.67, 11.8, 5.22], [4.61, 1.25, 0.61], [13.57, 1.07, 1.26], [11.37, 8.14, 5.44], [6.63, 4.77, 9.22], [7.32, 9.41, 10.76], [3.26, 10.88, 10.57], [9.95, 0.58, 8.48], [9.3, 6.52, 6.32]]}}, "density": {"method": "The volume that VASP's r²SCAN+rVV10 gave after the learned potential's quench.", "known_error": "It was about 4% under the measured density in 32 chalcogenide glasses and films.", "g_per_cm3": 4.93}, "thermal_conductivity": {"method": "Calculated by the harmonic theory of Allen and Feldman, in r²SCAN+rVV10 without spin, by our plane-wave PAW DFT code. That relaxed the cell's atoms again at its volume, to 0.003 eV/Å, and found its force constants by perturbation theory, at 300 eV and Γ. They were interpolated to 4×4×4 wavevectors, with the long-ranged forces of the Born charges. A mode's diffusivity sums its couplings to the others by the heat flux, and we gave that sum's delta function a Gaussian's standard deviation of 0.31 meV, which is four spacings of the lower half of the modes. The modes have Bose–Einstein statistics, and the structure is frozen at every temperature. Anharmonicity, the long free paths of sound waves, any electrons' heat and a film's interfaces are left out.", "known_error": "It usually reads low, and it failed its check on changes. For about 35 chalcogenide glasses and films at room temperature, it gave a median of about 0.75 of the measured value, and 0.6 to 1.15 for eight in ten. Most bulk selenides read about 0.7, as did Ge₂Sb₂Te₅, the best-measured film, while one laboratory's films and two Te-rich glasses mostly read high. It followed the changes among bulk Ge–Ga–Se glasses, but among like tellurides it did worse than assuming none. Other temperatures are unchecked, and many such glasses soften or crystallise below 600 K.", "at_300_k_w_per_m_k": 0.132, "along_x_y_and_z_at_300_k_w_per_m_k": [0.144, 0.135, 0.117], "by_temperature_w_per_m_k": {"100 K": 0.125, "150 K": 0.129, "200 K": 0.131, "250 K": 0.132, "300 K": 0.132, "400 K": 0.133, "500 K": 0.133, "600 K": 0.133}}, "dielectric_response": {"method": "Perturbation theory in r²SCAN+rVV10 by our DFT code, on one shifted k-point, with the ions' part from the harmonic modes at Γ. One soft mode can dominate that part in a cell.", "known_error": "These weren't checked against measurements, and defect levels in a quenched cell's gap can inflate them. In 99 chalcogenide cells the electronic constant was a median 6% above that of a method in VASP, and the static one 9%. In this cell, the program warned that the k-points may be too few for this response.", "electronic_dielectric_constant": 12.4, "static_dielectric_constant": 21.9, "mean_born_charges_e": {"Ge": 2.58, "Se": -1.07, "Te": 0.88}}, "run_times": ["r²SCAN+rVV10 relaxation, perturbation theory with a field and Allen–Feldman sums in our DFT code (100 atoms): 3,408 s on 16 vCPUs (AMD EPYC)."]}